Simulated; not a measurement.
{"formula": "SrWON2", "space_group": "P1", "property": "point defect", "of": {"defect": "O on N's site", "site": ["N", "1a", 0.5114, 1.0057, 0.5053]}, "method": {"name": "HSE06 supercell at one k-point, with the atoms held where r²SCAN left them after a search in PBEsol, and corrected for its size", "program": "VASP 6.6.1, with our DFT code for the band gap and the permittivities, and pydefect 0.10.1 for the correction"}, "notes": ["Only the nearest neighbours are listed, so longer bonds may be left out."], "caution": "Some of these results are doubtful; see the notes after them.", "structure": {"cell": {"a": 5.613, "b": 5.664, "c": 9.802, "alpha": 74.53, "beta": 73.71, "gamma": 60.72}, "sites": [["Sr", "1a", 0, 0, 0], ["Sr", "1a", 0.2345, 0.2729, 0.2445], ["Sr", "1a", 0.4874, 0.5349, 0.4836], ["Sr", "1a", 0.7432, 0.7678, 0.7451], ["W", "1a", 0.1028, 0.1576, 0.6115], ["W", "1a", 0.386, 0.3946, 0.8575], ["W", "1a", 0.6352, 0.6164, 0.1075], ["W", "1a", 0.8409, 0.9211, 0.3731], ["O", "1a", 0.2469, 0.7507, 0.2658], ["O", "1a", 0.2693, 0.1867, 0.7797], ["O", "1a", 0.4949, 0.0039, 0.036], ["O", "1a", 0.773, 0.7159, 0.2675], ["N", "1a", 0.0091, 0.5044, 0.5214], ["N", "1a", 0.2609, 0.7146, 0.7431], ["N", "1a", 0.4762, 0.5272, 0.0013], ["N", "1a", 0.5114, 1.0057, 0.5053], ["N", "1a", 0.7396, 0.2472, 0.2466], ["N", "1a", 0.7596, 0.2258, 0.7665], ["N", "1a", 0.9836, 0.507, 1.0007], ["N", "1a", 0.9972, 0.029, 0.4967]], "relaxed_in": "r²SCAN", "starting_structure": "a calculated one from the Open Quantum Materials Database"}, "values": {"host_band_gap_eV": 1.41, "stable_charges": [1, 0], "transition_levels": [{"charges": "+1/0", "above_valence_band_eV": null, "below_conduction_band_eV": null}]}, "ground_state": {"method": "r²SCAN", "program": "our DFT code", "energy_above_hull_meV_per_atom": 0, "magnetic_order": "none"}, "notes_on_the_results": {"notes": ["Charges from +1 to −1 were calculated, in a supercell of 60 atoms whose images lie 9.7 Å apart. There, at one mean-value k-point, away from Γ, VASP relaxed twelve defect structures with PBEsol, and then, with r²SCAN, the best at each charge that the defect held. A relaxation stops, often at its first step in the second functional, once it is predicted to gain under 4 meV more in the first or 8 meV in the second, and that gain is counted. One that runs out of steps may have up to 50 meV left. The size correction (after Kumagai and Oba) uses a static permittivity of 26 to 74 by axis. Of three sites it is on the one that is lowest at a charge of +1, by 0.06 and 0.23 eV in PBEsol. Its other charges were started only there, and on another site its levels may differ. Of the eight sites that N has, only three were calculated.", "VASP then ran HSE06 on three of the defect's structures and on the perfect cell, with the atoms held. Those are the states that were stable in r²SCAN or might become so, and the hybrid hasn't tested any other charge. The valence-band top is the perfect cell's highest level, moved by r²SCAN's step from its k-point to the true top, and the gap of 1.4 eV is HSE06's by our DFT code. These values leave out spin–orbit coupling, which narrows the ground state's gap by 0.02 eV.", "A carrier is widely spread in the hybrid. In so small a cell its exchange with itself and the size correction then make its level too deep, so that isn't settled.", "As the Fermi level rises through the gap, the defect's charge goes from +1 to 0. (+1/0) isn't settled, and came out 1.33 eV above the valence-band top and 0.08 eV below the conduction-band bottom. No negative state was found to be stable in the gap (though the crossing (0/−1) lies only 0.04 eV inside the conduction band).", "Counting from the valence-band top, the study from r²SCAN's energies, in the same gap, has (+1/0) shallow, under 0.01 eV from the conduction-band bottom by a hydrogen-like model.", "At a charge of +1, it has 2 W at 1.97 to 2.13 Å and 1 Sr at 2.65 Å, where N had 2 W at 1.86 to 2.07 Å and 1 Sr at 2.71 Å. At a charge of 0, with one unpaired electron and 57% of the atoms' spin on four W, it has 2 W at 2.00 to 2.12 Å and 2 Sr at 2.68 Å, where N had 2 W at 1.86 to 2.07 Å and 2 Sr at 2.71 to 2.80 Å.", "At a charge of −1, HSE06 leaves a force of 0.8 eV/Å, net of any in the perfect cell, on an atom of a localised state that misses being stable by 0.04 eV, so that state might gain up to some tenths of an eV by relaxing. At a charge of 0 a carrier has a wide orbital, which in so small a cell gains up to 0.17 eV too much by exchange with itself, so it may be bound that much less.", "At a charge of −1 the extra electrons spread widely from each of the search's usual starting structures that settled in PBEsol, whose conduction band lies too low. A DX centre isn't ruled out.", "The remaining notes are on the crystal's structure and ground state.", "At its size, the gap in r²SCAN is typically 20 to 40% too narrow, by our tests, and can be under half the real one."], "on_the_method": {"known_error": "This sort of defect wasn't checked systematically, but donors' levels deeper than 0.1 eV were 0.3 eV from measured ones on average, and anion vacancies' 0.5 eV."}}, "run_times": {"this_property": ["Our DFT code, r²SCAN single point (20 atoms, 32 k-points): 16 s on 4 vCPUs (AMD EPYC).", "Our DFT code, HSE06 single point with band energies (20 atoms, 75 k-points, bands at 1 k-point): 3.2 min on 32 vCPUs (AMD EPYC).", "Our DFT code, r²SCAN single point with band energies (20 atoms, 75 k-points, bands at 4 k-points): 12 s on 16 vCPUs (AMD EPYC).", "Our DFT code, r²SCAN DFPT Γ-point phonons, permittivity and Born charges with their ground state (20 atoms, 108 k-points, further k-points of its own for the field's response): 4.7 min on 16 vCPUs (AMD EPYC).", "pydefect, finite-size charge corrections, 14 runs: 2 to 3 s each on 4 vCPUs (Intel Xeon), summing to 29 s.", "Its runs, timed or not, include those on the perfect crystal, and the semilocal search for the defect's structures."]}}